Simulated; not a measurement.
{"formula": "HfZn8", "space_group": "I4/mmm", "property": "optical response and colour of a metal", "method": {"name": "r²SCAN", "program": "dft", "known_error": "In our tests on 21 metals, its reflectance near 633 nm missed the measured one by 4 percentage points in the median, but by 19 to 28 in copper, TiN and AuAl₂, and in an earlier test by 38 in VN."}, "notes": ["The spectrum is that of independent particles, without local fields or spin–orbit coupling. The free electrons' damping isn't calculated, but taken as 0.1 eV. The transitions between bands are smeared by 0.1 eV, and their lifetimes, which would smooth peaks and dips, are left out.", "A reflectance is a flat surface's at normal incidence, and the colour is that of its mirror reflection in daylight. They and ε are means over polarisations. The film is free-standing and has that mean ε, and the sunlight is AM1.5G. The sphere is far smaller than the wavelength, and a value for a range is a mean over photon energy.", "The lowest plasmon is taken as the first energy at which ε₁ rises through zero with an ε₂ under 2, or under 5 if that zero is sharp. The strongest peak of energy loss can lie far higher. Over 8 eV ε₁ often grazes zero, so the plasmon can be many eV wide, and another zero could have counted. Its energy hasn't been tested against measurement."], "structure": {"cell": {"a": 8.276, "c": 3.932}, "sites": [["Hf", "2a", 0, 0, 0], ["Zn", "8h", 0.3231, 0.3231, 0], ["Zn", "8i", 0.3407, 0, 0]], "relaxed_in": "r²SCAN", "starting_structure": "a calculated one from the Alexandria database"}, "values": {"unscreened_plasma_energy_of_free_electrons_eV": 5.45, "least_unscreened_plasma_energy_over_polarisations_eV": 5.21, "polarisation_of_plasmon_and_onset": "along c", "lowest_plasmon_eV": 13.49, "interband_onset_eV": null, "reflectance_percent": {"450 nm": 65, "550 nm": 63, "633 nm": 64, "650 nm": 65}, "permittivity_at_633_nm": {"ε1": -6.8, "ε2": 32}, "interband_ε2": {"0.5 eV": 70, "0.75 eV": 38, "1 eV": 40, "1.25 eV": 50, "1.5 eV": 42, "2 eV": 31, "3 eV": 19, "5 eV": 6.1}, "plasmonic_quality_−ε1/ε2_at_633_nm": 0.21, "colour_CIELAB": {"L*": 84, "a*": 1, "b*": -1, "C*": 2}, "sunlight_absorbed_by_an_opaque_piece_percent": 33, "daylight_through_a_10_nm_film_percent": 13, "width_of_hyperbolic_range_eV": 0.0, "absorption_of_a_small_sphere_in_water_um2_per_um3": {"400 to 700 nm": 9.9, "700 to 1350 nm": 3.4}, "mean_interband_ε2_from_800_to_2500_nm": 45}, "ground_state": {"method": "r²SCAN", "program": "dft", "energy_above_hull_meV_per_atom": 76, "magnetic_order": "none"}, "notes_on_the_results": {"notes": ["The free electrons' plasma energy is 5.45 eV (5.2 across c and 5.9 along c). The plasmon is given for light polarised along c, where the crystal conducts best. That polarisation's ε₁ first rises through zero at 3.30 eV, but with an ε₂ of 18 that is too damped to count as a plasmon. The lowest zero that is sharp, or has little loss, is the plasmon at 13.49 eV.", "Up to 8 eV, the mean ε₂ of the transitions between bands has a local peak of 50 at 1.3 eV. For light polarised along c, the ε₂ of the transitions between bands is already over 1 at 0.3 eV, the lowest energy that is looked at, so no onset is given. A clear window, in which it stays under 1 just above the plasmon, is looked for only where the plasmon lies under 5 eV.", "At 633 nm, depending on the polarisation, it reflects 67% across c and 60% along c, a contrast of 7 points.", "The absorption of a small sphere of it in water has no strong, clear peak between 0.5 and 5 eV, but rises to 58 μm² per μm³ by 5 eV. The sphere's plasmon needs ε₁ near −3.5 and a small ε₂.", "From 0.86 eV to 1.33 eV, ε₁ is negative for one polarisation and positive for another, and that is the widest of several such stretches. But to count as hyperbolic it has to be larger in size than ε₂ in both, and no such range is 0.05 eV wide. Within that stretch it comes nearest at 1.08 eV, where ε is 15 + 52i across c and −15 + 37i along c."]}, "run_times": {"this_property": ["r²SCAN single point with independent-particle optics (9 atoms, 648 k-points, 110 bands, k·p interpolation between the k-points): 2.0 min on 4 vCPUs (AMD EPYC)."]}}